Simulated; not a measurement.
{"formula": "PbF2", "space_group": "Fm-3m", "property": "sound speeds, the Debye temperature, and rough estimates of the thermal conductivity", "method": {"name": "Christoffel's equation for sound, starting from the crystal as relaxed in LAK", "program": "VASP 6.6.1", "run_in": "LAK", "by_quantity": ["Debye temperature, longitudinal speed of sound, transverse speed of sound: LAK, from the elastic constants"], "in_general": "The elastic constants, from strained cells in the ground state's own method, give the speeds and the Debye temperature. Cahill's model gives the conductivity of a glass, and Slack's formula a rough one for the crystal, with no scattering calculated and the anharmonicity guessed from Poisson's ratio. In our test on 51 measured crystals, with r²SCAN's elastic constants, Slack's was typically off by a factor of 2.6, either way. The ground state's own program gives the stresses. Our own scripts fit the elastic constants to them, and apply the published formulas."}, "structure": {"cell": {"a": 5.983}, "sites": [["Pb", "4a", 0, 0, 0], ["F", "8c", 0.25, 0.25, 0.25]], "relaxed_in": "LAK", "starting_structure": "a measured one from the Crystallography Open Database"}, "values": {"longitudinal_sound_speed_of_a_polycrystal_in_km/s": 3.75, "shear_sound_speed_of_a_polycrystal_in_km/s": 1.77, "Debye_mean_of_the_sound_speeds_in_km/s": 1.99, "highest_sound_speed_in_any_direction_in_km/s": 3.78, "lowest_sound_speed_in_any_direction_in_km/s": 1.74, "acoustic_impedance_of_a_polycrystal_in_MRayl": 28.5, "Debye_temperature_from_the_elastic_constants_in_K": 227, "least_lattice_thermal_conductivity_at_300_K_by_Cahill's_model_in_W/(m_K)": 0.56, "lattice_thermal_conductivity_at_300_K_by_Slack's_formula_in_W/(m_K)": 2.5}, "notes_on_the_results": {"notes": ["Sound, from the elastic constants by VASP's LAK: in a polycrystal 3.75 km/s lengthwise and 1.77 in shear, from a bulk modulus of 75.3 GPa, a shear modulus of 23.8 GPa and a density of 7.60 g/cm³. Its acoustic impedance is 28.5 MRayl.", "The three waves' speeds in km/s are 3.78, 1.74 and 1.74 along a. Over all directions they range from 1.74 to 3.78.", "Debye temperature: 227 K, from a mean speed of 1.99 km/s, which is over the single crystal's directions and weights the slowest waves most.", "Cahill's model gives 0.56 W/(m K) at 300 K for the conductivity that its lattice would have as a glass, which is roughly the least that it could have.", "Slack's formula gives 2.5 W/(m K) at 300 K, for 3 atoms in the primitive cell and a Grüneisen parameter of 2.19, which is only guessed from Poisson's ratio, 0.36. No scattering of phonons was calculated."]}, "run_times": {"this_calculation": ["The learned potential PET-OMat, finite-difference Hessian to precondition DFT's relaxation, 2 runs (3 atoms): 8 to 9 s each on 4 vCPUs (AMD EPYC).", "VASP, LAK relaxation in a fixed cell for the elastic constants, 2 runs (3 atoms, 7×7×7 k-mesh, 2 steps): 54 to 59 s each on 4 vCPUs.", "Together these used 8.7 vCPU-minutes."]}}